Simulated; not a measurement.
{"step": "Hf(NH2)CpCl2* → Hf(HCl)Cp(NH)Cl*", "abbreviations": {"Cp": "cyclopentadienyl, C5H5"}, "face": "HfN(100)", "about": "Part of a network of reactions for the thermal atomic layer deposition of HfN on itself. The slab was cut from the crystal at rev-vdW-DF2's lattice (a = 4.529 Å), and is 6.9 Å thick, with its lowest 50% of atoms held and Hf and N outermost. In rev-vdW-DF2 it had the lowest surface energy of 6 endings with the film's own formula, of 6 low-index faces that aren't polar, each in its smallest cell. In rev-vdW-DF2's tests of this slab with Cl, CO and an adatom, a finer k-mesh than the energies' moved an energy of adsorption by up to 0.02 eV (1.1%), a wider cell (where the site was the same) by 0.01 eV (0.6%), and more held layers by 0.07 eV (3.0%), where the percentages are of those energies' mean size. Its low work function can bring the program's warning of density in the vacuum, but 7.5 Å more vacuum moved the energies of NH₃, NH₂ and Br by at most 0.001 eV (0.1% of their binding). Vibrations are taken on a rigid slab, so by the reduced mass the stretch of a bond to one of its N, other than H's, can be a quarter or more too low.", "method": "Plane-wave PAW DFT in our DFT code. rev-vdW-DF2 made the structures and vibrations, from starts that learned potentials proposed, and r²SCAN+rVV10, optB88-vdW and RPBE are single points on those structures. optB88-vdW is close kin to rev-vdW-DF2, so their agreement shows little, and RPBE has no dispersion, so it binds large fragments too weakly. A star marks what is adsorbed. Each fragment is alone in its cell on a clean face, where a film that grows is crowded and rough. Energies are electronic, with no zero-point energy unless they say so. The slab is Hf40N40, with its lowest 40 atoms held, in a cell of 1.03 nm² by 25 Å, with a dipole correction. Its k-mesh is 2×2 shifted for structures and 3×3 for energies, which are extrapolated from a Gaussian smearing of 0.2 eV. Each energy had a search for lower electronic states. rev-vdW-DF2's also tested for a magnet, and the other methods have spin only where it found one. Wavenumbers are with the slab held still, so by the reduced mass the stretch of a bond to one of its atoms is too low, by up to about half where that atom is much the lighter. Reactants and products are each at their lowest found, and apart, from runs that aren't among those timed here. Atoms count as bonded within 1.22 times the sum of their covalent radii plus 0.1 Å, and hollows of different stacking aren't told apart.", "search": "The learned potential PET-MAD began 36 scans and 80 guesses with the bonds half made, and refined the lowest. DFT tried 1 of the lowest paths, and a lower one may exist. Moves between sites and conformers are taken to be faster than the step. One calculator jumped between all these structures, which is the likely cause of any warning on its trajectory's energy.", "known_errors": ["Against 15 barriers of small molecules on Ru, Rh, Ir and NiAl, derived from measurements (three are those of functionals that match molecular beams, one of them RPBE), the mean absolute error was 0.41 eV (46% of the mean size) in rev-vdW-DF2, 0.50 (55%) in r²SCAN+rVV10, 0.35 (39%) in optB88-vdW and 0.16 (18%) in RPBE. On average rev-vdW-DF2 put the 7 from the gas 0.56 eV (77%) too low, the 5 splittings on the surface 0.29 eV (31%) too low and the 3 recombinations 0.28 eV (22%) too high. In rev-vdW-DF2, 29 differences between them of over 0.2 eV (0.87 on average) were 58% off, and 86% had the right sign. So rev-vdW-DF2 missed our pass mark (0.2 eV and 25%, with differences under 50% off and 85% right in sign). RPBE met it. Trends between faces are barely tested. No measured case had a halogen, a precursor or a large ligand, or was on Mo or a silicide.", "In all 26 whole reactions that were checked against tabulated enthalpies (of metal halides, carbonyls and RuO₄), all four methods put the way from the gaseous precursor to the film too far uphill, by a mean 1.6 to 1.9 eV a molecule (47% to 57% of the mean size). Their spread doesn't show this error, and how it's shared among the steps is unknown.", "A random 162 steps were searched again on PET-MAD alone, about three times as hard and from another seed. In rev-vdW-DF2 its top was over 0.1 eV lower (about 14% of a typical barrier) in 24, and that much higher in 11. Only 10 of the lower ones were converged saddles that lead to the products, and those were at most 0.5 eV lower.", "As a test of the program alone, VASP made r²SCAN+rVV10 single points on the same structures for 1099 steps of smaller fragments without spin. Its barriers differed from our DFT code's by a mean 0.004 eV (0.6% of their mean size), and by at most 0.03."], "outcome": "On the lowest proposed path DFT found no saddle, and its products relaxed straight back to the reactants. The path may rise further, so the barrier is a lower bound for it. The top is no stationary point: DFT relaxed it with its reacting coordinates held where PET-MAD's path was highest, and with springs on any other bond within the adsorbate that was about to part.", "reaction_energy_eV": {"rev-vdW-DF2": 2.79, "r²SCAN+rVV10": 2.6, "optB88-vdW": 2.78, "RPBE": 2.93, "range": "0.33 eV, 12% of their mean size (0.19 eV without RPBE)", "signs": "agree"}, "in_rev-vdW-DF2": {"apart": {"Hf(NH2)CpCl2*": "Hf to 4 Hf and 1 N; C to 1 Hf; Cl to 1 Hf (×2); N to 1 Hf", "Hf(HCl)Cp(NH)Cl*": "Hf to 4 Hf and 1 N; C to 1 Hf (×2); C to 2 Hf (×3); Cl to 1 Hf; N to 1 Hf"}, "along_the_path": {"before": {"eV_against_the_top_on_the_structures_mesh": -2.71, "parting_N14–H15_Å": 1.02, "forming_Cl13–H15_Å": 2.6, "bonded": "Hf to 4 Hf and 1 N; C to 1 Hf; Cl to 1 Hf (×2); N to 1 Hf"}, "top": {"eV_against_the_top_on_the_structures_mesh": 0.0, "parting_N14–H15_Å": 2.69, "forming_Cl13–H15_Å": 1.28, "bonded": "Hf to 3 Hf and 1 N; Cl to 1 Hf (×2); N to 1 Hf"}}, "at_the_top": {"bonds_to_the_slab_Å": {"Hf1–N(s)": [2.37], "Hf1–Hf(s)": [3.0, 3.18, 3.47], "Cl12–Hf(s)": [2.6], "Cl13–Hf(s)": [2.86], "N14–Hf(s)": [2.08]}, "own_bonds_Å": {"Hf1–C2": 2.53, "Hf1–C4": 2.54, "C2–C4": 1.42, "Hf1–C6": 2.5, "C4–C6": 1.41, "Hf1–C8": 2.44, "C6–C8": 1.43, "Hf1–C10": 2.48, "C2–C10": 1.42, "C8–C10": 1.43, "Hf1–Cl12": 2.65, "Hf1–Cl13": 3.03, "Hf1–N14": 2.04, "Cl13–H15": 1.28}, "bader_charge_e": -0.79, "bader_charges_e": {"Hf1": 1.74, "C2": -0.14, "C4": -0.14, "C6": -0.15, "C8": -0.24, "C10": -0.14, "Cl12": -0.74, "Cl13": -0.34, "N14": -1.44}, "work_function_eV": {"clean": 2.87, "with_it": 3.06}, "d_band_centre_of_the_bonded_atoms_when_clean_eV": 1.44, "largest_move_of_a_slab_atom_Å": 0.26, "wavenumbers_cm-1": "470i 200i 48 59 66 74 78 95 114 119 132 154 196 224 258 263 270 294 498 526 552 588 594 677 767 769 776 824 831 851 869 993 1002 1051 1056 1111 1244 1339 1361 1417 1419 2789 3089 3122 3127 3137 3148 3429", "structure_Å": "Hf1 0.00 0.00 2.38; C2 -0.97 -0.46 4.67; H3 -1.25 0.37 5.31; C4 0.29 -1.11 4.64; H5 1.15 -0.86 5.25; C6 0.24 -2.13 3.66; H7 1.07 -2.78 3.38; C8 -1.05 -2.10 3.04; H9 -1.46 -2.87 2.38; C10 -1.80 -1.07 3.70; H11 -2.82 -0.79 3.46; Cl12 2.63 -0.30 2.54; Cl13 1.40 2.66 2.74; N14 -1.48 1.39 2.19; H15 0.30 3.33 2.75; H16 -2.21 1.60 2.87; Hf(s) 2.43 -0.57 -0.04; Hf(s) -1.68 1.49 0.12; Hf(s) -0.68 -1.63 -0.05; N(s) 0.38 0.47 0.09; Hf(s) 1.41 2.52 -0.11"}}, "notes": ["In rev-vdW-DF2, optB88-vdW, RPBE the top lies below the reactants or the products, so the barrier is only the rise to the higher of those."], "run_times": ["a search for a fragment's poses with the learned potential PET-MAD (96 atoms): 754 s on 16 vCPUs (AMD EPYC).", "a search for a step's saddles with the learned potential PET-MAD (96 atoms): 3,989 s on 16 vCPUs (AMD EPYC).", "rev-vdW-DF2 search for a saddle and its ends in our DFT code, with the learned potential PET-MAD choosing the steps (96 atoms): 756 s on 16 vCPUs (AMD EPYC).", "rev-vdW-DF2 relaxation of a slab in our DFT code (80 atoms): 41 s on 16 vCPUs (AMD EPYC).", "rev-vdW-DF2 single point on a slab in our DFT code, with a search for lower electronic states, 3 runs (80 to 96 atoms): 50 to 659 s each on 16 vCPUs (AMD EPYC, Intel Xeon).", "r²SCAN+rVV10 single point on a slab in our DFT code, with a search for lower electronic states, 2 runs (80 to 96 atoms): 185 to 189 s each on 16 vCPUs (AMD EPYC).", "optB88-vdW single point on a slab in our DFT code, with a search for lower electronic states, 2 runs (80 to 96 atoms): 68 to 83 s each on 16 vCPUs (AMD EPYC).", "RPBE single point on a slab in our DFT code, with a search for lower electronic states, 2 runs (80 to 96 atoms): 60 to 261 s each on 16 vCPUs (AMD EPYC, Intel Xeon).", "rev-vdW-DF2 force constants of an adsorbate by finite differences in our DFT code, 3 runs (96 atoms): 669 to 878 s each on 16 vCPUs (AMD EPYC)."]}